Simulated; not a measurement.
{"formula": "TiIr", "space_group": "Amm2", "property": "Mössbauer parameters", "of": {"nucleus": "193Ir"}, "method": {"name": "r²SCAN", "program": "dft", "known_error": "These runs use's own PAW data, which differ from the ground state's."}, "notes": ["Spin–orbit coupling is left out, which can move the gradients at and beside Ir. In our tests it moved some heavy elements' by next to nothing, and Bi's in Bi₂Se₃ by over half."], "caution": "The crystal's structure or ground state is in some doubt; see the notes after the results.", "values": {"sites": {"Ir1": {"isomer_shift_mm_per_s": 1.43, "quadrupole_splitting_mm_per_s": -1.01, "Vzz_1e21_V_per_m2": -6.15, "asymmetry": 0.61, "Vzz_axis": "along b"}, "Ir2": {"isomer_shift_mm_per_s": 1.31, "quadrupole_splitting_mm_per_s": -1.55, "Vzz_1e21_V_per_m2": -9.8, "asymmetry": 0.4, "Vzz_axis": "along a (towards a neighbouring Ir)"}}, "mean_isomer_shift_mm_per_s": 1.35}, "structure": {"cell": {"a": 2.904, "b": 13.363, "c": 4.621}, "sites": [["Ti", "2a", 0, 0, 0], ["Ti", "4d", 0, 0.1623, 0.4233], ["Ir", "2b", 0.5, 0, 0.5352], ["Ir", "4e", 0.5, 0.1728, 0.9205]], "relaxed_in": "r²SCAN", "starting_structure": "a calculated one from the Alexandria database"}, "ground_state": {"method": "r²SCAN", "program": "dft", "energy_above_hull_meV_per_atom": 33, "magnetic_order": "none"}, "notes_on_the_results": {"notes": ["The parameters are for atoms at rest. Velocities are for the γ ray of 73 keV. The splitting has the sign of eQVzz, for the ground level's tabulated quadrupole moment Q of +751 mb (Stone, IAEA, INDC(NDS)-0833, 2021). A site's number counts its element's sites in the structure's order.", "By Löwdin's projections in the DFT code, Ir1's d orbitals hold 8.00 electrons, and dxy + dx²−y² − (dxz + dyz)/2 − dz² is −0.04, with z along the axis of Vzz; Ir2's d orbitals hold 8.00 electrons, and dxy + dx²−y² − (dxz + dyz)/2 − dz² is +0.03, with z along the axis of Vzz. These counts move charge from anions to cations, so they compare only between sites with like neighbours, and to about 0.03 electron. A positive imbalance makes Vzz more positive, but uneven p orbitals, which aren't counted, often outweigh it.", "The isomer shift is against Ir metal, from the density at the nucleus by a straight line that is fitted to the measured shifts of 7 sites. So few sites make the known error itself unsure, and five of them are complex ions, which we calculated in salts of our own choice.", "The remaining notes are on the crystal's structure and ground state.", "The crystal lies 33 meV per atom above another structure of this formula, one from OQMD in space group Cmmm.", "Another structure of this formula, a measured one (COD 1523519) in space group P4/mmm, lies 9 meV per atom below the crystal."]}, "run_times": {"this_property": ["r²SCAN single point with electric field gradients (6 atoms, 4,320 k-points): 3.5 min on 4 vCPUs (Intel Xeon).", "r²SCAN single point with electric field gradients on a coarser k-mesh as a check (6 atoms, 2,112 k-points): 35 s on 4 vCPUs (Intel Xeon).", "r²SCAN single point (6 atoms, 1,008 k-points): 49 s on 4 vCPUs (Intel Xeon).", "Together these used 20 vCPU-minutes."]}}